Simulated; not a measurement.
{"formula": "EuAlF5", "space_group": "Immm", "property": "magnetic ground state among collinear orders", "method": {"name": "r²SCAN", "program": "dft", "known_error": "On compounds whose moments are Eu's in our tests, it told rightly whether a magnet has a net moment or is an antiferromagnet in 40 of 65, gave a net moment to 25 of the 51 antiferromagnets, and gave moments to all 6 that have no magnetic order. Its competing phases and elements may have used any of our builds. Put on one zero, their energies agreed within 0.13 meV per atom in nine of ten, but about one magnetic run in fifty ended in another state."}, "notes": ["The moments are spins alone, and a site's is that within a sphere whose radius is about 0.4 of its atom's shortest bond.", "r²SCAN can make the volume of a compound of divalent Eu 5% too small.", "Going by its formulas, the lowest mixture of competing phases holds more trivalent Eu than the crystal does. r²SCAN binds that ion too weakly, and so puts the crystal too low against that mixture, by up to about 30 meV per atom.", "r²SCAN puts europium's filled 4f states too high, so the real gap may be much wider than r²SCAN's."], "caution": "Some of these results are doubtful; see the notes after them.", "structure": {"cell": {"a": 3.781, "b": 6.716, "c": 8.27}, "sites": [["Eu", "2a", 0, 0, 0], ["Al", "2c", 0.5, 0.5, 0], ["F", "2d", 0.5, 0, 0.5], ["F", "4h", 0, 0.2702, 0.5], ["F", "4i", 0, 0, 0.2872]], "relaxed_in": "r²SCAN", "starting_structure": "a calculated one, made by putting other elements into a structure from the Materials Project or the Crystallography Open Database and relaxing it with the learned potential PET-OMat"}, "values": {"magnetic_order": "ferromagnetic", "kind_of_order_is_decided_in_this_method": false, "net_moment_μB_per_formula_unit": 7.0, "magnetisation_T": 0.78, "site_moments_μB": {"Eu": 6.74}, "list_of_orders": [{"order": "parallel spins", "energy_meV_per_magnetic_atom": 0}, {"order": "spins opposed in none of the Eu–Eu pairs at 3.78 Å, all at 5.65 Å and none at 6.72 Å", "energy_meV_per_magnetic_atom": 0.1}, {"order": "spins opposed in none of the Eu–Eu pairs at 3.78 Å, half at 5.65 Å and all at 6.72 Å", "energy_meV_per_magnetic_atom": 0.1}, {"order": "spins opposed in all of the Eu–Eu pairs at 3.78 Å, half at 5.65 Å and none at 6.72 Å", "energy_meV_per_magnetic_atom": 2.7}]}, "ground_state": {"method": "r²SCAN", "program": "dft", "energy_above_hull_meV_per_atom": 57}, "notes_on_the_results": {"notes": ["By their coarse meshes of k-points, the list's energies can be several meV off.", "The crystal lies 57 meV per atom above another structure of this formula, one built by analogy with a form of BaAlF₅, in space group P2_12_12_1.", "The magnetic order is undecided, since the lowest states are too close to rank with confidence. One of them has opposed spins and no net moment, and the values are for another.", "This is the lowest state found from five collinear starts. The list's distances and energies, per Eu, are from rougher runs with fewer k-points, on the structure relaxed from parallel spins. With the full k-points, and relaxed only where that promised a gain, the best other state lies 0.1 meV per Eu higher. The gap depends on the order: in r²SCAN and on the same k-points, another state, with opposed spins and no net moment, has a gap that is 0.14 eV wider. The list leaves out further states, from +2.7 up."]}}